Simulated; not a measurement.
{"formula": "WAl", "space_group": "P4/nmm", "property": "optical response and colour of a metal", "method": {"name": "r²SCAN", "program": "dft", "known_error": "In our tests on 21 metals, its reflectance near 633 nm missed the measured one by 4 percentage points in the median, but by 19 to 28 in copper, TiN and AuAl₂, and in an earlier test by 38 in VN."}, "notes": ["The spectrum is that of independent particles, without local fields or spin–orbit coupling. The free electrons' damping isn't calculated, but taken as 0.1 eV. The transitions between bands are smeared by 0.1 eV, and their lifetimes, which would smooth peaks and dips, are left out.", "A reflectance is a flat surface's at normal incidence, and the colour is that of its mirror reflection in daylight. They and ε are means over polarisations. The film is free-standing and has that mean ε, and the sunlight is AM1.5G. The sphere is far smaller than the wavelength, and a value for a range is a mean over photon energy.", "The lowest plasmon is taken as the first energy at which ε₁ rises through zero with an ε₂ under 2, or under 5 if that zero is sharp. The strongest peak of energy loss can lie far higher. Over 8 eV ε₁ often grazes zero, so the plasmon can be many eV wide, and another zero could have counted. Its energy hasn't been tested against measurement."], "structure": {"origin_choice": 2, "cell": {"a": 3.245, "c": 5.826}, "sites": [["W", "2c", 0.25, 0.25, 0.1173], ["Al", "2c", 0.25, 0.25, 0.6241]], "relaxed_in": "r²SCAN", "starting_structure": "a calculated one, made by putting other elements into a structure from the Materials Project or the Crystallography Open Database and relaxing it with the learned potential PET-OMat"}, "values": {"unscreened_plasma_energy_of_free_electrons_eV": 4.55, "least_unscreened_plasma_energy_over_polarisations_eV": 2.99, "polarisation_of_plasmon_and_onset": "across c", "lowest_plasmon_eV": 21.26, "interband_onset_eV": null, "reflectance_percent": {"450 nm": 48, "550 nm": 42, "633 nm": 42, "650 nm": 42}, "permittivity_at_633_nm": {"ε1": 15, "ε2": 12}, "interband_ε2": {"0.5 eV": 6.3, "0.75 eV": 5.6, "1 eV": 6.0, "1.25 eV": 7.7, "1.5 eV": 10, "2 eV": 11, "3 eV": 22, "5 eV": 22}, "colour_CIELAB": {"L*": 71, "a*": 1, "b*": -6, "C*": 6}, "sunlight_absorbed_by_an_opaque_piece_percent": 54, "daylight_through_a_10_nm_film_percent": 30, "width_of_hyperbolic_range_eV": 0.15, "absorption_of_a_small_sphere_in_water_um2_per_um3": {"400 to 700 nm": 5.3, "700 to 1350 nm": 5.1}, "mean_interband_ε2_from_800_to_2500_nm": 7.1}, "ground_state": {"method": "r²SCAN", "program": "dft", "energy_above_hull_meV_per_atom": 27, "magnetic_order": "none"}, "notes_on_the_results": {"notes": ["The free electrons' plasma energy is 4.55 eV (5.2 across c and 3.0 along c). The plasmon is given for light polarised across c, where the crystal conducts best. That polarisation's ε₁ first rises through zero at 1.04 eV, but with an ε₂ of 9.8 that is too damped to count as a plasmon. The lowest zero that is sharp, or has little loss, is the plasmon at 21.26 eV.", "Up to 8 eV, the mean ε₂ of the transitions between bands has a local peak of 28 at 3.7 eV. For light polarised across c, the ε₂ of the transitions between bands is already over 1 at 0.3 eV, the lowest energy that is looked at, so no onset is given. A clear window, in which it stays under 1 just above the plasmon, is looked for only where the plasmon lies under 5 eV.", "At 633 nm, depending on the polarisation, it reflects 40% across c and 45% along c, a contrast of 4 points by the unrounded values.", "Between 0.5 and 5 eV, a small sphere of it in water absorbs with its most prominent peak at 0.98 eV, where its cross-section for each volume is 7.7 μm² per μm³ and ε is −3.1 + 9.6i for the polarisation that absorbs most. By 5 eV that cross-section has risen further, to 27. The sphere's plasmon needs ε₁ near −3.5 and a small ε₂.", "From 0.73 eV to 0.88 eV the crystal is hyperbolic: ε₁ is negative for one polarisation and positive for another, and in both larger in size than ε₂. The loss matters least at 0.78 eV, where ε is −20 + 12i across c and 8.4 + 5.2i along c. Its lower end is set by the positive ε₁, and just beyond it ε is 5.9 + 5.9i along c. Its upper end is set by the negative ε₁, and just beyond it ε is −9.5 + 10i across c."]}, "run_times": {"this_property": ["r²SCAN single point with independent-particle optics (4 atoms, 968 k-points, 30 empty bands): 2.5 min on 4 vCPUs (AMD EPYC)."]}}